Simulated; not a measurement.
{"formula": "RbGa2Bi2", "space_group": "I4/mmm", "property": "optical response and colour of a metal", "method": {"name": "r²SCAN+rVV10", "program": "dft", "known_error": "In our tests on 21 metals, its reflectance near 633 nm missed the measured one by 4 percentage points in the median, but by 19 to 28 in copper, TiN and AuAl₂, and in an earlier test by 38 in VN."}, "notes": ["The spectrum is that of independent particles, without local fields or spin–orbit coupling. The free electrons' damping isn't calculated, but taken as 0.1 eV. The transitions between bands are smeared by 0.1 eV, and their lifetimes, which would smooth peaks and dips, are left out.", "A reflectance is a flat surface's at normal incidence, and the colour is that of its mirror reflection in daylight. They and ε are means over polarisations. The film is free-standing and has that mean ε, and the sunlight is AM1.5G. The sphere is far smaller than the wavelength, and a value for a range is a mean over photon energy.", "The lowest plasmon is taken as the first energy at which ε₁ rises through zero with an ε₂ under 2, or under 5 if that zero is sharp. The strongest peak of energy loss can lie far higher."], "structure": {"cell": {"a": 4.682, "c": 14.971}, "sites": [["Rb", "2a", 0, 0, 0], ["Ga", "4d", 0, 0.5, 0.25], ["Bi", "4e", 0, 0, 0.3604]], "relaxed_in": "r²SCAN+rVV10", "starting_structure": "a calculated one from the Alexandria database"}, "values": {"unscreened_plasma_energy_of_free_electrons_eV": 3.76, "least_unscreened_plasma_energy_over_polarisations_eV": 0.81, "polarisation_of_plasmon_and_onset": "across c", "lowest_plasmon_eV": 1.07, "interband_onset_eV": null, "width_of_clear_window_above_plasmon_eV": 0.0, "reflectance_percent": {"450 nm": 43, "550 nm": 41, "633 nm": 43, "650 nm": 44}, "permittivity_at_633_nm": {"ε1": 7.1, "ε2": 14}, "interband_ε2": {"0.5 eV": 0.97, "0.75 eV": 1.5, "1 eV": 2.4, "1.25 eV": 3.9, "1.5 eV": 9.3, "2 eV": 13, "3 eV": 9.5, "5 eV": 9.0}, "colour_CIELAB": {"L*": 71, "a*": 2, "b*": -1, "C*": 3}, "sunlight_absorbed_by_an_opaque_piece_percent": 56, "daylight_through_a_10_nm_film_percent": 33, "width_of_hyperbolic_range_eV": 0.7, "absorption_of_a_small_sphere_in_water_um2_per_um3": {"400 to 700 nm": 13, "700 to 1350 nm": 6.6}, "mean_interband_ε2_from_800_to_2500_nm": 3.3}, "ground_state": {"method": "r²SCAN+rVV10", "program": "dft", "energy_above_hull_meV_per_atom": 14, "magnetic_order": "none"}, "notes_on_the_results": {"notes": ["The free electrons' plasma energy is 3.76 eV (4.6 across c and 0.8 along c). The plasmon is given for light polarised across c, where the crystal conducts best. With the transitions between bands, the lowest plasmon lies at 1.07 eV, where that polarisation's ε₁ rises through zero and ε₂, with the free electrons' part, is 3.0. With such a loss a zero counts only if its width is under a fifth of its energy, and this one's width is 0.14 eV, which depends on the assumed damping. By axis, the lowest plasmons are: 1.07 eV across c and none under 8 eV (a zero at 0.19 eV is too damped) along c.", "Up to 8 eV, the mean ε₂ of the transitions between bands has local peaks of 15 at 1.8 eV and 20 at 3.9 eV. For light polarised across c, the ε₂ of the transitions between bands is already over 1 at 0.3 eV, the lowest energy that is looked at, so no onset is given. But it falls under 1 higher up. Counting only energies below 5 eV, it stays there longest from 0.34 eV, and that stretch ends at 0.99 eV. It is over 1 at the plasmon, so no clear window, in which it would stay under 1, opens there.", "At 633 nm, by axis, ε is 4.5 + 17i across c and 12 + 7.7i along c. Depending on the polarisation, it reflects 47% across c and 36% along c, a contrast of 11 points.", "Between 0.5 and 5 eV, a small sphere of it in water absorbs with its most prominent peak at 1.00 eV, where its cross-section for each volume is 23 μm² per μm³ and ε is −3.2 + 3.1i for the polarisation that absorbs most. By 5 eV that cross-section has risen further, to 48. The sphere's plasmon needs ε₁ near −3.5 and a small ε₂.", "From 0.3 eV, the lowest energy that is looked at, to 1.00 eV the crystal is hyperbolic: ε₁ is negative for one polarisation and positive for another, and in both larger in size than ε₂. The loss matters least at 0.54 eV, where ε is −55 + 13i across c and 14 + 3.3i along c. Its upper end is set by the negative ε₁, and just beyond it ε is −2.7 + 3.1i across c.", "The remaining notes are on the crystal's structure and ground state.", "Spin–orbit coupling takes the ground state's density of states at the Fermi level from 0.13 to 0.17 per eV per atom."]}, "run_times": {"this_property": ["r²SCAN+rVV10 single point with independent-particle optics (5 atoms, 400 k-points, 200-point k-mesh for the optics, 79 bands, k·p interpolation between the k-points): 52 s on 4 vCPUs (Intel Xeon)."]}}